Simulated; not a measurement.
{"material": "amorphous Y₀.₈Ti₀.₂O₁.₁₆N₀.₂₉ on GaN", "family": "amorphous insulators on GaN and silicon carbide", "design": {"channel": "GaN", "host": "Y", "guest": "Ti", "share": 0.2, "nitrogen": 0.2}, "what": "one periodic stack of amorphous Y₀.₈Ti₀.₂O₁.₁₆N₀.₂₉ and GaN(0001), with two interfaces", "formula": "Ga120Ti9Y35H18N135O57", "method": "Quenched from the melt with the learned potential PET-MAD, and partly relaxed in r²SCAN with the channel's inner planes held. The barriers use this stack's line-up, HSE06 edges for the channel, and dielectric-dependent PBE0 edges for the vibrating glass. The channel is two mirrored halves, whose backs are capped with hydrogen and face each other across a gap.", "check_against_measurements": {"summary": "Barriers for holes were compared with 18 photoemission values from three groups, mostly of simple oxides on GaN. A change of insulator within one group's values was 0.63 eV off, against 1.03 eV for predicting no change, but among the metal oxides alone it was hardly better than predicting no change. Barriers for electrons failed the same check (1.6 eV off, no better than no change), and oxynitrides, the interface's own dipole and the other properties are unchecked.", "properties": {"barrier for holes": {"bar": "missed, with an error in a change of 0.63 eV, where 0.5 was allowed and predicting no change gives 1.03", "least_change_taken_as_resolved": "0.65 eV"}}, "failed": {"barrier for electrons": "an error in a change of 1.63 eV, against a bar of 0.50 and 1.60 for predicting no change"}}, "known_limit": "Against 12 measured cases on GaN and SiC, ten of this method's conduction edges were within about 0.8 eV, as often high as low. MgO's was about 3 eV too low, and that of an oxide of Al and Ti 1.5 eV too high. So a change in the barrier for electrons between insulators was no better than predicting none.", "caveats": ["By our own rule, a cell is partly crystallised if its cations' strongest Bragg peak is over half a perfect crystal's. Glassy ones have 0.15 to 0.4 of it, and some lie between.", "The hybrid's gaps of these glasses can miss those of real films by about 2 eV either way. Silica's is 9.9 eV against a measured 8.9 (Afanas'ev and Stesmans, 2000), and MgO's barriers on GaN are 2.3 eV for holes and 0.1 for electrons, against a measured 1.2 and 2.8 (Supardan and colleagues, 2019)."], "quench_ps": 13.8, "partly_crystallised": false, "strongest_bragg_peak_of_the_cations": 0.176, "barriers_ev": {"electrons": 1.482, "holes": -0.245}, "r2scan_gap_at_one_k_point_ev": 1.215, "largest_force_left_ev_angstrom": 0.073, "structure_from_learned_potential": {"lattice_angstrom": [[9.567, 5.524, 0.0], [-9.567, 5.524, 0.0], [0.0, 0.0, 48.12]], "sites_fractional": [["Ga", 0.002, 0.5018, 0.583], ["Ga", 0.1699, 0.8378, 0.5819], ["Ga", 0.9981, 0.0032, 0.576], ["Ga", 0.1659, 0.3389, 0.587], ["Ga", 0.3324, 0.6694, 0.5751], ["Ga", 0.3287, 0.1686, 0.5817], ["Ga", 0.5037, 0.5047, 0.5855], ["Ga", 0.662, 0.8327, 0.5865], ["Ga", 0.4994, 0.0028, 0.5828], ["Ga", 0.6663, 0.3319, 0.5756], ["Ga", 0.8324, 0.6661, 0.5846], ["Ga", 0.8359, 0.1727, 0.5872], ["N", 0.1655, 0.6695, 0.5681], ["N", 0.3347, 0.0052, 0.5686], ["N", 0.1637, 0.1734, 0.5693], ["N", 0.3347, 0.5011, 0.5706], ["N", 0.5002, 0.8371, 0.569], ["N", 0.4996, 0.3363, 0.5698], ["N", 0.6678, 0.6688, 0.5705], ["N", 0.8289, 0.001, 0.5707], ["N", 0.6681, 0.1663, 0.5691], ["N", 0.8337, 0.5016, 0.5695], ["N", 0.9988, 0.8341, 0.5699], ["N", 0.0022, 0.3355, 0.5703], ["Ga", 0.165, 0.6666, 0.5277], ["Ga", 0.3341, 0.0006, 0.5287], ["Ga", 0.1672, 0.1693, 0.5284], ["Ga", 0.3332, 0.4976, 0.529], ["Ga", 0.5022, 0.8354, 0.5283], ["Ga", 0.4989, 0.3342, 0.5284], ["Ga", 0.6667, 0.6673, 0.5301], ["Ga", 0.8304, 0.0002, 0.5294], ["Ga", 0.6676, 0.1651, 0.5285], ["Ga", 0.8351, 0.5019, 0.5284], ["Ga", 0.9994, 0.832, 0.5285], ["Ga", 0.0003, 0.3327, 0.5301], ["N", 0.0, 0.5, 0.5158], ["N", 0.1667, 0.8333, 0.5158], ["N", 0.0, 0.0, 0.5158], ["N", 0.1667, 0.3333, 0.5158], ["N", 0.3333, 0.6667, 0.5158], ["N", 0.3333, 0.1667, 0.5158], ["N", 0.5, 0.5, 0.5158], ["N", 0.6667, 0.8333, 0.5158], ["N", 0.5, 0.0, 0.5158], ["N", 0.6667, 0.3333, 0.5158], ["N", 0.8333, 0.6667, 0.5158], ["N", 0.8333, 0.1667, 0.5158], ["Ga", 0.0, 0.5, 0.4751], ["Ga", 0.1667, 0.8333, 0.4751], ["Ga", 0.0, 0.0, 0.4751], ["Ga", 0.1667, 0.3333, 0.4751], ["Ga", 0.3333, 0.6667, 0.4751], ["Ga", 0.3333, 0.1667, 0.4751], ["Ga", 0.5, 0.5, 0.4751], ["Ga", 0.6667, 0.8333, 0.4751], ["Ga", 0.5, 0.0, 0.4751], ["Ga", 0.6667, 0.3333, 0.4751], ["Ga", 0.8333, 0.6667, 0.4751], ["Ga", 0.8333, 0.1667, 0.4751], ["N", 0.1667, 0.6667, 0.4618], ["N", 0.3333, 1.0, 0.4618], ["N", 0.1667, 0.1667, 0.4618], ["N", 0.3333, 0.5, 0.4618], ["N", 0.5, 0.8333, 0.4618], ["N", 0.5, 0.3333, 0.4618], ["N", 0.6667, 0.6667, 0.4618], ["N", 0.8333, 1.0, 0.4618], ["N", 0.6667, 0.1667, 0.4618], ["N", 0.8333, 0.5, 0.4618], ["N", 0.0, 0.8333, 0.4618], ["N", 1.0, 0.3333, 0.4618], ["Ga", 0.1667, 0.6667, 0.4212], ["Ga", 0.3333, 1.0, 0.4212], ["Ga", 0.1667, 0.1667, 0.4212], ["Ga", 0.3333, 0.5, 0.4212], ["Ga", 0.5, 0.8333, 0.4212], ["Ga", 0.5, 0.3333, 0.4212], ["Ga", 0.6667, 0.6667, 0.4212], ["Ga", 0.8333, 1.0, 0.4212], ["Ga", 0.6667, 0.1667, 0.4212], ["Ga", 0.8333, 0.5, 0.4212], ["Ga", 0.0, 0.8333, 0.4212], ["Ga", 1.0, 0.3333, 0.4212], ["N", 0.0, 0.5, 0.4079], ["N", 0.1667, 0.8333, 0.4079], ["N", 0.0, 0.0, 0.4079], ["N", 0.1667, 0.3333, 0.4079], ["N", 0.3333, 0.6667, 0.4079], ["N", 0.3333, 0.1667, 0.4079], ["N", 0.5, 0.5, 0.4079], ["N", 0.6667, 0.8333, 0.4079], ["N", 0.5, 0.0, 0.4079], ["N", 0.6667, 0.3333, 0.4079], ["N", 0.8333, 0.6667, 0.4079], ["N", 0.8333, 0.1667, 0.4079], ["Ga", 0.0, 0.5, 0.3672], ["Ga", 0.1667, 0.8333, 0.3672], ["Ga", 0.0, 0.0, 0.3672], ["Ga", 0.1667, 0.3333, 0.3672], ["Ga", 0.3333, 0.6667, 0.3672], ["Ga", 0.3333, 0.1667, 0.3672], ["Ga", 0.5, 0.5, 0.3672], ["Ga", 0.6667, 0.8333, 0.3672], ["Ga", 0.5, 0.0, 0.3672], ["Ga", 0.6667, 0.3333, 0.3672], ["Ga", 0.8333, 0.6667, 0.3672], ["Ga", 0.8333, 0.1667, 0.3672], ["N", 0.1667, 0.6667, 0.3539], ["N", 0.3333, 1.0, 0.3539], ["N", 0.1667, 0.1667, 0.3539], ["N", 0.3333, 0.5, 0.3539], ["N", 0.5, 0.8333, 0.3539], ["N", 0.5, 0.3333, 0.3539], ["N", 0.6667, 0.6667, 0.3539], ["N", 0.8333, 1.0, 0.3539], ["N", 0.6667, 0.1667, 0.3539], ["N", 0.8333, 0.5, 0.3539], ["N", 0.0, 0.8333, 0.3539], ["N", 1.0, 0.3333, 0.3539], ["H", 0.3333, 1.0, 0.3327], ["H", 0.1667, 0.1667, 0.3327], ["H", 0.3333, 0.5, 0.3327], ["H", 0.5, 0.8333, 0.3327], ["H", 0.6667, 0.6667, 0.3327], ["H", 0.6667, 0.1667, 0.3327], ["H", 0.8333, 0.5, 0.3327], ["H", 0.0, 0.8333, 0.3327], ["H", 1.0, 0.3333, 0.3327], ["Ga", 0.0026, 0.5045, 0.9976], ["Ga", 0.1667, 0.8388, 0.9975], ["Ga", 0.0019, 0.0009, 0.9996], ["Ga", 0.1684, 0.3348, 0.0073], ["Ga", 0.3346, 0.6751, 0.9981], ["Ga", 0.3391, 0.1711, 0.9997], ["Ga", 0.5048, 0.502, 0.0023], ["Ga", 0.6659, 0.836, 0.0026], ["Ga", 0.5057, 0.0057, 0.9969], ["Ga", 0.6709, 0.3373, 0.0008], ["Ga", 0.8331, 0.6717, 0.9974], ["Ga", 0.8354, 0.1657, 0.9999], ["N", 0.1673, 0.6712, 0.0119], ["N", 0.3355, 0.0023, 0.0121], ["N", 0.1691, 0.1679, 0.0137], ["N", 0.3355, 0.5054, 0.0125], ["N", 0.4982, 0.8373, 0.0136], ["N", 0.5039, 0.3357, 0.0145], ["N", 0.6687, 0.669, 0.0142], ["N", 0.8374, 0.0022, 0.014], ["N", 0.6709, 0.1701, 0.0129], ["N", 0.8372, 0.5052, 0.0123], ["N", 0.0015, 0.8355, 0.0127], ["N", 0.0014, 0.337, 0.0129], ["Ga", 0.1666, 0.6678, 0.0529], ["Ga", 0.3338, 0.9993, 0.0529], ["Ga", 0.1669, 0.1645, 0.0547], ["Ga", 0.3355, 0.5031, 0.0546], ["Ga", 0.4993, 0.8345, 0.0538], ["Ga", 0.5006, 0.333, 0.0545], ["Ga", 0.6685, 0.6674, 0.0543], ["Ga", 0.8344, 0.0005, 0.0542], ["Ga", 0.6662, 0.1663, 0.0535], ["Ga", 0.8341, 0.5014, 0.0531], ["Ga", 0.0004, 0.8329, 0.0532], ["Ga", 0.9979, 0.3341, 0.0544], ["N", 0.0, 0.5, 0.0673], ["N", 0.1667, 0.8333, 0.0673], ["N", 0.0, 0.0, 0.0673], ["N", 0.1667, 0.3333, 0.0673], ["N", 0.3333, 0.6667, 0.0673], ["N", 0.3333, 0.1667, 0.0673], ["N", 0.5, 0.5, 0.0673], ["N", 0.6667, 0.8333, 0.0673], ["N", 0.5, 0.0, 0.0673], ["N", 0.6667, 0.3333, 0.0673], ["N", 0.8333, 0.6667, 0.0673], ["N", 0.8333, 0.1667, 0.0673], ["Ga", 0.0, 0.5, 0.1079], ["Ga", 0.1667, 0.8333, 0.1079], ["Ga", 0.0, 0.0, 0.1079], ["Ga", 0.1667, 0.3333, 0.1079], ["Ga", 0.3333, 0.6667, 0.1079], ["Ga", 0.3333, 0.1667, 0.1079], ["Ga", 0.5, 0.5, 0.1079], ["Ga", 0.6667, 0.8333, 0.1079], ["Ga", 0.5, 0.0, 0.1079], ["Ga", 0.6667, 0.3333, 0.1079], ["Ga", 0.8333, 0.6667, 0.1079], ["Ga", 0.8333, 0.1667, 0.1079], ["N", 0.1667, 0.6667, 0.1212], ["N", 0.3333, 1.0, 0.1212], ["N", 0.1667, 0.1667, 0.1212], ["N", 0.3333, 0.5, 0.1212], ["N", 0.5, 0.8333, 0.1212], ["N", 0.5, 0.3333, 0.1212], ["N", 0.6667, 0.6667, 0.1212], ["N", 0.8333, 1.0, 0.1212], ["N", 0.6667, 0.1667, 0.1212], ["N", 0.8333, 0.5, 0.1212], ["N", 0.0, 0.8333, 0.1212], ["N", 1.0, 0.3333, 0.1212], ["Ga", 0.1667, 0.6667, 0.1619], ["Ga", 0.3333, 1.0, 0.1619], ["Ga", 0.1667, 0.1667, 0.1619], ["Ga", 0.3333, 0.5, 0.1619], ["Ga", 0.5, 0.8333, 0.1619], ["Ga", 0.5, 0.3333, 0.1619], ["Ga", 0.6667, 0.6667, 0.1619], ["Ga", 0.8333, 1.0, 0.1619], ["Ga", 0.6667, 0.1667, 0.1619], ["Ga", 0.8333, 0.5, 0.1619], ["Ga", 0.0, 0.8333, 0.1619], ["Ga", 1.0, 0.3333, 0.1619], ["N", 0.0, 0.5, 0.1752], ["N", 0.1667, 0.8333, 0.1752], ["N", 0.0, 0.0, 0.1752], ["N", 0.1667, 0.3333, 0.1752], ["N", 0.3333, 0.6667, 0.1752], ["N", 0.3333, 0.1667, 0.1752], ["N", 0.5, 0.5, 0.1752], ["N", 0.6667, 0.8333, 0.1752], ["N", 0.5, 0.0, 0.1752], ["N", 0.6667, 0.3333, 0.1752], ["N", 0.8333, 0.6667, 0.1752], ["N", 0.8333, 0.1667, 0.1752], ["Ga", 0.0, 0.5, 0.2159], ["Ga", 0.1667, 0.8333, 0.2159], ["Ga", 0.0, 0.0, 0.2159], ["Ga", 0.1667, 0.3333, 0.2159], ["Ga", 0.3333, 0.6667, 0.2159], ["Ga", 0.3333, 0.1667, 0.2159], ["Ga", 0.5, 0.5, 0.2159], ["Ga", 0.6667, 0.8333, 0.2159], ["Ga", 0.5, 0.0, 0.2159], ["Ga", 0.6667, 0.3333, 0.2159], ["Ga", 0.8333, 0.6667, 0.2159], ["Ga", 0.8333, 0.1667, 0.2159], ["N", 0.1667, 0.6667, 0.2292], ["N", 0.3333, 1.0, 0.2292], ["N", 0.1667, 0.1667, 0.2292], ["N", 0.3333, 0.5, 0.2292], ["N", 0.5, 0.8333, 0.2292], ["N", 0.5, 0.3333, 0.2292], ["N", 0.6667, 0.6667, 0.2292], ["N", 0.8333, 1.0, 0.2292], ["N", 0.6667, 0.1667, 0.2292], ["N", 0.8333, 0.5, 0.2292], ["N", 0.0, 0.8333, 0.2292], ["N", 1.0, 0.3333, 0.2292], ["H", 0.3333, 1.0, 0.2504], ["H", 0.1667, 0.1667, 0.2504], ["H", 0.3333, 0.5, 0.2504], ["H", 0.5, 0.8333, 0.2504], ["H", 0.6667, 0.6667, 0.2504], ["H", 0.6667, 0.1667, 0.2504], ["H", 0.8333, 0.5, 0.2504], ["H", 0.0, 0.8333, 0.2504], ["H", 1.0, 0.3333, 0.2504], ["O", 0.7023, 0.6188, 0.8043], ["Y", 0.7448, 0.2341, 0.9348], ["Y", 0.1296, 0.487, 0.9218], ["O", 0.1227, 0.7515, 0.6989], ["Y", 0.8264, 0.465, 0.8683], ["O", 0.5149, 0.4989, 0.9634], ["O", 0.005, 0.4999, 0.9594], ["Y", 0.6567, 0.2069, 0.8151], ["O", 0.4994, 0.4931, 0.6232], ["O", 0.2545, 0.6685, 0.6602], ["O", 0.1623, 0.6807, 0.9114], ["O", 0.7808, 0.9037, 0.791], ["Ti", 0.6679, 0.7623, 0.8148], ["N", 0.3523, 0.2027, 0.9613], ["Y", 0.1915, 0.1409, 0.8182], ["N", 0.2212, 0.8194, 0.8065], ["O", 0.3469, 0.4789, 0.6838], ["Y", 0.3568, 0.3978, 0.884], ["Y", 0.7094, 0.0394, 0.8731], ["N", 0.6341, 0.8223, 0.6244], ["O", 0.8163, 0.6523, 0.8845], ["O", 0.1647, 0.8506, 0.958], ["Y", 0.5173, 0.4207, 0.8241], ["Y", 0.0426, 0.6111, 0.7937], ["O", 0.8512, 0.2363, 0.7957], ["N", 0.8296, 0.0746, 0.7411], ["Y", 0.7909, 0.7923, 0.6488], ["Y", 0.9741, 0.3166, 0.7594], ["O", 0.0257, 0.9623, 0.7159], ["O", 0.4291, 0.1725, 0.7255], ["O", 0.5236, 0.0268, 0.8471], ["Y", 0.5111, 0.6634, 0.9405], ["Y", 0.2235, 0.9657, 0.7188], ["O", 0.6288, 0.3365, 0.8471], ["O", 0.6583, 0.8362, 0.9651], ["N", 0.0002, 0.3141, 0.6993], ["Y", 0.4599, 0.1474, 0.8789], ["O", 0.9012, 0.4938, 0.6703], ["O", 0.0295, 0.9001, 0.6587], ["N", 0.202, 0.5496, 0.7271], ["O", 0.1881, 0.8453, 0.6188], ["Ti", 0.0412, 0.1876, 0.8813], ["O", 0.6075, 0.1092, 0.9021], ["O", 0.8103, 0.2393, 0.8517], ["O", 0.6589, 0.8014, 0.9066], ["N", 0.9015, 0.4964, 0.756], ["O", 0.4878, 0.754, 0.7397], ["Y", 0.9998, 0.3627, 0.6479], ["Ti", 0.5066, 0.3433, 0.9465], ["O", 0.2988, 0.1657, 0.6185], ["Y", 0.4374, 0.6496, 0.6489], ["N", 0.8867, 0.1217, 0.9028], ["Y", 0.9596, 0.6407, 0.9331], ["Y", 0.4021, 0.8319, 0.8266], ["Y", 0.7035, 0.4641, 0.6524], ["O", 0.1269, 0.379, 0.8756], ["O", 0.339, 0.681, 0.9594], ["Y", 0.3443, 0.3245, 0.6507], ["Y", 0.3418, 0.7592, 0.7044], ["O", 0.5186, 0.0176, 0.9592], ["Y", 0.0077, 0.3405, 0.8305], ["Ti", 0.1949, 0.398, 0.7101], ["N", 0.1981, 0.0395, 0.7727], ["Y", 0.9253, 0.9407, 0.7556], ["N", 0.5009, 0.7368, 0.8005], ["Ti", 0.0282, 0.0268, 0.6816], ["Ti", 0.5251, 0.1641, 0.6941], ["O", 0.1328, 0.4759, 0.7906], ["Y", 0.9939, 0.5375, 0.7129], ["Y", 0.3405, 0.8638, 0.9343], ["O", 0.2974, 0.8614, 0.746], ["O", 0.0131, 0.0125, 0.9612], ["Y", 0.0701, 0.6966, 0.6513], ["O", 0.1845, 0.3646, 0.625], ["O", 0.7781, 0.7331, 0.7417], ["O", 0.8454, 0.1577, 0.9619], ["O", 0.3018, 0.9939, 0.9052], ["N", 0.5352, 0.5741, 0.8583], ["N", 0.8357, 0.187, 0.625], ["Y", 0.344, 0.5586, 0.7668], ["O", 0.5004, 0.4962, 0.7465], ["O", 0.4988, 0.009, 0.7901], ["Y", 0.8285, 0.9744, 0.9398], ["O", 0.8832, 0.4301, 0.9095], ["O", 0.5677, 0.3253, 0.7865], ["O", 0.5013, 0.0142, 0.6205], ["O", 0.0297, 0.1488, 0.8419], ["O", 0.179, 0.1794, 0.8997], ["O", 0.3378, 0.5156, 0.9155], ["Y", 0.5953, 0.6636, 0.7127], ["Y", 0.3402, 0.0265, 0.6421], ["N", 0.5081, 0.2529, 0.6633], ["O", 0.8367, 0.6538, 0.6225], ["O", 0.1965, 0.1773, 0.6813], ["O", 0.6609, 0.3394, 0.9613], ["O", 0.5368, 0.7945, 0.6818], ["N", 0.6734, 0.6135, 0.6745], ["O", 0.7251, 0.857, 0.8497], ["O", 0.4933, 0.3318, 0.908], ["O", 0.3145, 0.342, 0.7989], ["O", 0.0186, 0.5245, 0.6199], ["Ti", 0.689, 0.7107, 0.8764], ["O", 0.8515, 0.0114, 0.6753], ["Y", 0.6613, 0.0158, 0.6487], ["Y", 0.7133, 0.5313, 0.7638], ["Y", 0.6185, 0.9272, 0.7664], ["O", 0.3475, 0.2295, 0.8492], ["O", 0.8356, 0.6835, 0.9598], ["Y", 0.1907, 0.0548, 0.9347], ["Y", 0.3701, 0.2721, 0.7585], ["Ti", 0.8358, 0.1323, 0.7043], ["N", 0.6839, 0.1417, 0.6913], ["Ti", 0.3053, 0.9462, 0.7789], ["O", 0.9678, 0.5191, 0.8332], ["O", 0.3774, 0.9797, 0.6856], ["O", 0.1965, 0.316, 0.7441]]}, "structure_after_r2scan": {"lattice_angstrom": [[9.567, 5.524, 0.0], [-9.567, 5.524, 0.0], [0.0, 0.0, 48.12]], "sites_fractional": [["Ga", 0.0009, 0.4981, 0.5836], ["Ga", 0.1679, 0.8344, 0.583], ["Ga", 0.997, 1.0, 0.5769], ["Ga", 0.1659, 0.3356, 0.5878], ["Ga", 0.3332, 0.6683, 0.5759], ["Ga", 0.3295, 0.166, 0.582], ["Ga", 0.502, 0.5009, 0.5863], ["Ga", 0.6578, 0.8273, 0.587], ["Ga", 0.498, 0.0001, 0.5831], ["Ga", 0.6665, 0.3305, 0.5759], ["Ga", 0.8286, 0.6604, 0.5852], ["Ga", 0.8344, 0.1692, 0.5878], ["N", 0.165, 0.6669, 0.5688], ["N", 0.3323, 0.0011, 0.5689], ["N", 0.1633, 0.1704, 0.5697], ["N", 0.3337, 0.499, 0.571], ["N", 0.4994, 0.8358, 0.5687], ["N", 0.4994, 0.3344, 0.5699], ["N", 0.6655, 0.6647, 0.5707], ["N", 0.8273, 0.9971, 0.5711], ["N", 0.6671, 0.1641, 0.5693], ["N", 0.8343, 0.4993, 0.5693], ["N", 0.9965, 0.8301, 0.5705], ["N", 0.0018, 0.3321, 0.5707], ["Ga", 0.1651, 0.6665, 0.5284], ["Ga", 0.3337, 0.0001, 0.5291], ["Ga", 0.1669, 0.169, 0.5289], ["Ga", 0.333, 0.4975, 0.5295], ["Ga", 0.502, 0.8353, 0.5285], ["Ga", 0.499, 0.3343, 0.5288], ["Ga", 0.6665, 0.6668, 0.5305], ["Ga", 0.8302, 0.9998, 0.5299], ["Ga", 0.6673, 0.1647, 0.5288], ["Ga", 0.8352, 0.5018, 0.5287], ["Ga", 0.9991, 0.8315, 0.5291], ["Ga", 0.0004, 0.3323, 0.5305], ["N", 0.0, 0.5, 0.5158], ["N", 0.1667, 0.8333, 0.5158], ["N", 0.0, 0.0, 0.5158], ["N", 0.1667, 0.3333, 0.5158], ["N", 0.3333, 0.6667, 0.5158], ["N", 0.3333, 0.1667, 0.5158], ["N", 0.5, 0.5, 0.5158], ["N", 0.6667, 0.8333, 0.5158], ["N", 0.5, 0.0, 0.5158], ["N", 0.6667, 0.3333, 0.5158], ["N", 0.8333, 0.6667, 0.5158], ["N", 0.8333, 0.1667, 0.5158], ["Ga", 0.0, 0.5, 0.4751], ["Ga", 0.1667, 0.8333, 0.4751], ["Ga", 0.0, 0.0, 0.4751], ["Ga", 0.1667, 0.3333, 0.4751], ["Ga", 0.3333, 0.6667, 0.4751], ["Ga", 0.3333, 0.1667, 0.4751], ["Ga", 0.5, 0.5, 0.4751], ["Ga", 0.6667, 0.8333, 0.4751], ["Ga", 0.5, 0.0, 0.4751], ["Ga", 0.6667, 0.3333, 0.4751], ["Ga", 0.8333, 0.6667, 0.4751], ["Ga", 0.8333, 0.1667, 0.4751], ["N", 0.1667, 0.6667, 0.4618], ["N", 0.3333, 1.0, 0.4618], ["N", 0.1667, 0.1667, 0.4618], ["N", 0.3333, 0.5, 0.4618], ["N", 0.5, 0.8333, 0.4618], ["N", 0.5, 0.3333, 0.4618], ["N", 0.6667, 0.6667, 0.4618], ["N", 0.8333, 1.0, 0.4618], ["N", 0.6667, 0.1667, 0.4618], ["N", 0.8333, 0.5, 0.4618], ["N", 0.0, 0.8333, 0.4618], ["N", 1.0, 0.3333, 0.4618], ["Ga", 0.1667, 0.6667, 0.4212], ["Ga", 0.3333, 1.0, 0.4212], ["Ga", 0.1667, 0.1667, 0.4212], ["Ga", 0.3333, 0.5, 0.4212], ["Ga", 0.5, 0.8333, 0.4212], ["Ga", 0.5, 0.3333, 0.4212], ["Ga", 0.6667, 0.6667, 0.4212], ["Ga", 0.8333, 1.0, 0.4212], ["Ga", 0.6667, 0.1667, 0.4212], ["Ga", 0.8333, 0.5, 0.4212], ["Ga", 0.0, 0.8333, 0.4212], ["Ga", 1.0, 0.3333, 0.4212], ["N", 0.0, 0.5, 0.4079], ["N", 0.1667, 0.8333, 0.4079], ["N", 0.0, 0.0, 0.4079], ["N", 0.1667, 0.3333, 0.4079], ["N", 0.3333, 0.6667, 0.4079], ["N", 0.3333, 0.1667, 0.4079], ["N", 0.5, 0.5, 0.4079], ["N", 0.6667, 0.8333, 0.4079], ["N", 0.5, 0.0, 0.4079], ["N", 0.6667, 0.3333, 0.4079], ["N", 0.8333, 0.6667, 0.4079], ["N", 0.8333, 0.1667, 0.4079], ["Ga", 0.0, 0.5, 0.3672], ["Ga", 0.1667, 0.8333, 0.3672], ["Ga", 0.0, 0.0, 0.3672], ["Ga", 0.1667, 0.3333, 0.3672], ["Ga", 0.3333, 0.6667, 0.3672], ["Ga", 0.3333, 0.1667, 0.3672], ["Ga", 0.5, 0.5, 0.3672], ["Ga", 0.6667, 0.8333, 0.3672], ["Ga", 0.5, 0.0, 0.3672], ["Ga", 0.6667, 0.3333, 0.3672], ["Ga", 0.8333, 0.6667, 0.3672], ["Ga", 0.8333, 0.1667, 0.3672], ["N", 0.1667, 0.6667, 0.3539], ["N", 0.3333, 1.0, 0.3539], ["N", 0.1667, 0.1667, 0.3539], ["N", 0.3333, 0.5, 0.3539], ["N", 0.5, 0.8333, 0.3539], ["N", 0.5, 0.3333, 0.3539], ["N", 0.6667, 0.6667, 0.3539], ["N", 0.8333, 1.0, 0.3539], ["N", 0.6667, 0.1667, 0.3539], ["N", 0.8333, 0.5, 0.3539], ["N", 0.0, 0.8333, 0.3539], ["N", 1.0, 0.3333, 0.3539], ["H", 0.3333, 1.0, 0.3327], ["H", 0.1667, 0.1667, 0.3327], ["H", 0.3333, 0.5, 0.3327], ["H", 0.5, 0.8333, 0.3327], ["H", 0.6667, 0.6667, 0.3327], ["H", 0.6667, 0.1667, 0.3327], ["H", 0.8333, 0.5, 0.3327], ["H", 0.0, 0.8333, 0.3327], ["H", 1.0, 0.3333, 0.3327], ["Ga", 0.0008, 0.5006, 0.9976], ["Ga", 0.1664, 0.8352, 0.998], ["Ga", 0.0007, 0.9981, 0.0004], ["Ga", 0.1683, 0.3329, 0.0069], ["Ga", 0.3335, 0.6727, 0.9985], ["Ga", 0.3367, 0.1674, 0.0009], ["Ga", 0.5056, 0.4994, 0.002], ["Ga", 0.6624, 0.8308, 0.0021], ["Ga", 0.5016, 0.0018, 0.9976], ["Ga", 0.6697, 0.3338, 0.0003], ["Ga", 0.8343, 0.6704, 0.9972], ["Ga", 0.8332, 0.1605, 0.9994], ["N", 0.1656, 0.6671, 0.0122], ["N", 0.3342, 0.9992, 0.013], ["N", 0.1674, 0.1659, 0.0143], ["N", 0.3361, 0.5032, 0.0125], ["N", 0.4974, 0.8352, 0.0138], ["N", 0.5038, 0.3334, 0.0146], ["N", 0.6689, 0.6664, 0.0141], ["N", 0.8341, 0.9972, 0.0139], ["N", 0.6697, 0.167, 0.0128], ["N", 0.8356, 0.5024, 0.0121], ["N", 0.0014, 0.833, 0.0131], ["N", 0.9996, 0.3323, 0.0127], ["Ga", 0.1663, 0.6673, 0.0529], ["Ga", 0.3335, 0.9987, 0.0532], ["Ga", 0.1666, 0.1646, 0.0549], ["Ga", 0.3356, 0.5029, 0.0543], ["Ga", 0.4993, 0.8344, 0.0537], ["Ga", 0.5009, 0.333, 0.0545], ["Ga", 0.6686, 0.6672, 0.0541], ["Ga", 0.8336, 0.9997, 0.054], ["Ga", 0.6661, 0.166, 0.0533], ["Ga", 0.8337, 0.5011, 0.0529], ["Ga", 0.0002, 0.8324, 0.0533], ["Ga", 0.9976, 0.3335, 0.054], ["N", 0.0, 0.5, 0.0673], ["N", 0.1667, 0.8333, 0.0673], ["N", 0.0, 0.0, 0.0673], ["N", 0.1667, 0.3333, 0.0673], ["N", 0.3333, 0.6667, 0.0673], ["N", 0.3333, 0.1667, 0.0673], ["N", 0.5, 0.5, 0.0673], ["N", 0.6667, 0.8333, 0.0673], ["N", 0.5, 0.0, 0.0673], ["N", 0.6667, 0.3333, 0.0673], ["N", 0.8333, 0.6667, 0.0673], ["N", 0.8333, 0.1667, 0.0673], ["Ga", 0.0, 0.5, 0.1079], ["Ga", 0.1667, 0.8333, 0.1079], ["Ga", 0.0, 0.0, 0.1079], ["Ga", 0.1667, 0.3333, 0.1079], ["Ga", 0.3333, 0.6667, 0.1079], ["Ga", 0.3333, 0.1667, 0.1079], ["Ga", 0.5, 0.5, 0.1079], ["Ga", 0.6667, 0.8333, 0.1079], ["Ga", 0.5, 0.0, 0.1079], ["Ga", 0.6667, 0.3333, 0.1079], ["Ga", 0.8333, 0.6667, 0.1079], ["Ga", 0.8333, 0.1667, 0.1079], ["N", 0.1667, 0.6667, 0.1212], ["N", 0.3333, 1.0, 0.1212], ["N", 0.1667, 0.1667, 0.1212], ["N", 0.3333, 0.5, 0.1212], ["N", 0.5, 0.8333, 0.1212], ["N", 0.5, 0.3333, 0.1212], ["N", 0.6667, 0.6667, 0.1212], ["N", 0.8333, 1.0, 0.1212], ["N", 0.6667, 0.1667, 0.1212], ["N", 0.8333, 0.5, 0.1212], ["N", 0.0, 0.8333, 0.1212], ["N", 1.0, 0.3333, 0.1212], ["Ga", 0.1667, 0.6667, 0.1619], ["Ga", 0.3333, 1.0, 0.1619], ["Ga", 0.1667, 0.1667, 0.1619], ["Ga", 0.3333, 0.5, 0.1619], ["Ga", 0.5, 0.8333, 0.1619], ["Ga", 0.5, 0.3333, 0.1619], ["Ga", 0.6667, 0.6667, 0.1619], ["Ga", 0.8333, 1.0, 0.1619], ["Ga", 0.6667, 0.1667, 0.1619], ["Ga", 0.8333, 0.5, 0.1619], ["Ga", 0.0, 0.8333, 0.1619], ["Ga", 1.0, 0.3333, 0.1619], ["N", 0.0, 0.5, 0.1752], ["N", 0.1667, 0.8333, 0.1752], ["N", 0.0, 0.0, 0.1752], ["N", 0.1667, 0.3333, 0.1752], ["N", 0.3333, 0.6667, 0.1752], ["N", 0.3333, 0.1667, 0.1752], ["N", 0.5, 0.5, 0.1752], ["N", 0.6667, 0.8333, 0.1752], ["N", 0.5, 0.0, 0.1752], ["N", 0.6667, 0.3333, 0.1752], ["N", 0.8333, 0.6667, 0.1752], ["N", 0.8333, 0.1667, 0.1752], ["Ga", 0.0, 0.5, 0.2159], ["Ga", 0.1667, 0.8333, 0.2159], ["Ga", 0.0, 0.0, 0.2159], ["Ga", 0.1667, 0.3333, 0.2159], ["Ga", 0.3333, 0.6667, 0.2159], ["Ga", 0.3333, 0.1667, 0.2159], ["Ga", 0.5, 0.5, 0.2159], ["Ga", 0.6667, 0.8333, 0.2159], ["Ga", 0.5, 0.0, 0.2159], ["Ga", 0.6667, 0.3333, 0.2159], ["Ga", 0.8333, 0.6667, 0.2159], ["Ga", 0.8333, 0.1667, 0.2159], ["N", 0.1667, 0.6667, 0.2292], ["N", 0.3333, 1.0, 0.2292], ["N", 0.1667, 0.1667, 0.2292], ["N", 0.3333, 0.5, 0.2292], ["N", 0.5, 0.8333, 0.2292], ["N", 0.5, 0.3333, 0.2292], ["N", 0.6667, 0.6667, 0.2292], ["N", 0.8333, 1.0, 0.2292], ["N", 0.6667, 0.1667, 0.2292], ["N", 0.8333, 0.5, 0.2292], ["N", 0.0, 0.8333, 0.2292], ["N", 1.0, 0.3333, 0.2292], ["H", 0.3333, 1.0, 0.2504], ["H", 0.1667, 0.1667, 0.2504], ["H", 0.3333, 0.5, 0.2504], ["H", 0.5, 0.8333, 0.2504], ["H", 0.6667, 0.6667, 0.2504], ["H", 0.6667, 0.1667, 0.2504], ["H", 0.8333, 0.5, 0.2504], ["H", 0.0, 0.8333, 0.2504], ["H", 1.0, 0.3333, 0.2504], ["O", 0.6922, 0.5898, 0.8069], ["Y", 0.7054, 0.1853, 0.9353], ["Y", 0.0988, 0.4516, 0.9215], ["O", 0.1155, 0.7385, 0.6992], ["Y", 0.8044, 0.4269, 0.8694], ["O", 0.5161, 0.4912, 0.9633], ["O", 0.9974, 0.4869, 0.9599], ["Y", 0.6361, 0.1762, 0.8156], ["O", 0.4906, 0.4831, 0.624], ["O", 0.2418, 0.6498, 0.6613], ["O", 0.1429, 0.653, 0.9128], ["O", 0.7771, 0.8828, 0.7908], ["Ti", 0.6649, 0.7409, 0.8139], ["N", 0.3438, 0.193, 0.9627], ["Y", 0.1746, 0.1133, 0.8187], ["N", 0.207, 0.7824, 0.8036], ["O", 0.327, 0.4481, 0.6846], ["Y", 0.3301, 0.3592, 0.8868], ["Y", 0.6829, 0.9966, 0.8733], ["N", 0.6136, 0.8037, 0.6243], ["O", 0.8036, 0.6181, 0.8884], ["O", 0.1705, 0.8483, 0.9595], ["Y", 0.4993, 0.3929, 0.8263], ["Y", 0.022, 0.5766, 0.7953], ["O", 0.8281, 0.2035, 0.7963], ["N", 0.8193, 0.0496, 0.7414], ["Y", 0.7545, 0.7524, 0.6508], ["Y", 0.9511, 0.2897, 0.76], ["O", 0.0201, 0.9536, 0.7145], ["O", 0.4237, 0.1589, 0.7255], ["O", 0.5019, 0.9929, 0.8475], ["Y", 0.4903, 0.6411, 0.9396], ["Y", 0.2195, 0.9556, 0.7166], ["O", 0.606, 0.3005, 0.8487], ["O", 0.6446, 0.8142, 0.9647], ["N", 0.9929, 0.2903, 0.7003], ["Y", 0.438, 0.1119, 0.8785], ["O", 0.9025, 0.4742, 0.6714], ["O", 0.9856, 0.8478, 0.6593], ["N", 0.1901, 0.5343, 0.7288], ["O", 0.1771, 0.8365, 0.62], ["Ti", 0.016, 0.1546, 0.8817], ["O", 0.5657, 0.044, 0.9034], ["O", 0.7868, 0.2034, 0.853], ["O", 0.643, 0.7702, 0.9066], ["N", 0.8854, 0.4686, 0.757], ["O", 0.4777, 0.7289, 0.7402], ["Y", 0.9976, 0.3504, 0.649], ["Ti", 0.4969, 0.3283, 0.9469], ["O", 0.3056, 0.1627, 0.6187], ["Y", 0.4125, 0.6254, 0.6482], ["N", 0.8603, 0.0851, 0.9028], ["Y", 0.9352, 0.6094, 0.9313], ["Y", 0.3884, 0.8039, 0.8248], ["Y", 0.7069, 0.4385, 0.6531], ["O", 0.1031, 0.3474, 0.877], ["O", 0.3379, 0.6789, 0.9603], ["Y", 0.3517, 0.3117, 0.653], ["Y", 0.3379, 0.7434, 0.7053], ["O", 0.5074, 0.0101, 0.9598], ["Y", 0.9841, 0.3042, 0.8309], ["Ti", 0.183, 0.3829, 0.712], ["N", 0.1866, 0.0155, 0.7732], ["Y", 0.918, 0.918, 0.7548], ["N", 0.4932, 0.7085, 0.801], ["Ti", 0.018, 0.9961, 0.6786], ["Ti", 0.5234, 0.1455, 0.6949], ["O", 0.1108, 0.4408, 0.7918], ["Y", 0.9869, 0.5256, 0.7144], ["Y", 0.3313, 0.8475, 0.9332], ["O", 0.2983, 0.8522, 0.7436], ["O", 0.0091, 0.0071, 0.9623], ["Y", 0.0604, 0.681, 0.6522], ["O", 0.1841, 0.3579, 0.6259], ["O", 0.7667, 0.708, 0.743], ["O", 0.8292, 0.1345, 0.9617], ["O", 0.2761, 0.9662, 0.905], ["N", 0.5171, 0.5318, 0.864], ["N", 0.8301, 0.1774, 0.6257], ["Y", 0.3291, 0.5321, 0.7681], ["O", 0.4891, 0.4729, 0.7489], ["O", 0.4831, 0.9783, 0.7906], ["Y", 0.8202, 0.9468, 0.9403], ["O", 0.8576, 0.3905, 0.9108], ["O", 0.551, 0.2982, 0.7885], ["O", 0.4949, 0.0054, 0.6206], ["O", 0.011, 0.1177, 0.8424], ["O", 0.1501, 0.1459, 0.9011], ["O", 0.3061, 0.468, 0.9203], ["Y", 0.5815, 0.6309, 0.7139], ["Y", 0.3328, 0.017, 0.6433], ["N", 0.511, 0.2348, 0.664], ["O", 0.8157, 0.6291, 0.6227], ["O", 0.2054, 0.1066, 0.6741], ["O", 0.6535, 0.3253, 0.9611], ["O", 0.5292, 0.7578, 0.6819], ["N", 0.6656, 0.5733, 0.6775], ["O", 0.7077, 0.818, 0.8501], ["O", 0.4716, 0.2921, 0.9092], ["O", 0.3012, 0.3164, 0.8005], ["O", 0.0109, 0.5115, 0.6205], ["Ti", 0.6751, 0.676, 0.8777], ["O", 0.8445, 0.9905, 0.6741], ["Y", 0.6551, 0.0041, 0.6482], ["Y", 0.6989, 0.5051, 0.7654], ["Y", 0.6101, 0.9029, 0.7662], ["O", 0.3261, 0.1983, 0.8506], ["O", 0.8415, 0.6841, 0.9597], ["Y", 0.1833, 0.0374, 0.9362], ["Y", 0.359, 0.2485, 0.7598], ["Ti", 0.8307, 0.1062, 0.7042], ["N", 0.6806, 0.1203, 0.6922], ["Ti", 0.2916, 0.9191, 0.7775], ["O", 0.9477, 0.4843, 0.8349], ["O", 0.3805, 0.9627, 0.6856], ["O", 0.1905, 0.2998, 0.7451]]}, "definitions": "The barrier for holes is the channel's valence edge less the insulator's, and that for electrons is the insulator's conduction edge less the channel's. By our own rule, the glass's valence edge passes over one filled level for every 20 anions, which in oxides usually puts it 0.2 to 0.7 eV under the highest, and with nitrogen can put it further. Its conduction edge passes over up to as many empty levels that are spread over fewer than ten atoms.", "run_times": ["r²SCAN and HSE06 on the channel's crystal (4 atoms): 11 s on 16 vCPUs (Intel Xeon).", "melt, quench and vibrations of the glass with PET-MAD, 6 runs (98 atoms): 692 to 1,966 s each on 4 vCPUs (AMD EPYC, Intel Xeon).", "r²SCAN relaxation of the glass in the DFT code, 6 runs (98 atoms): 188 to 644 s each on 16 vCPUs (Intel Xeon).", "levels of the glass in the DFT code, once with HSE06 and twice with dielectric-dependent PBE0, 6 runs (98 atoms): 347 to 699 s each on 16 vCPUs (Intel Xeon).", "melt and quench of the insulator on the channel with PET-MAD, 10 runs (284 atoms): 998 to 2,232 s each on 16 vCPUs (AMD EPYC).", "r²SCAN relaxation of the stack in the DFT code, 10 runs (374 atoms): 447 to 1,255 s each on 16 vCPUs (Intel Xeon)."]}